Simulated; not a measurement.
{"formula": "ZnCoTi(PO4)3", "space_group": "R3c", "property": "refractive index and optical absorption", "method": {"name": "r²SCAN+U by independent particles, moved to HSE06's gap, without excitons, local fields, phonons or spin–orbit coupling", "program": "dft", "known_error": "We have no test on magnets, and in our tests on 54 other crystals with direct gaps over 1.2 eV, it missed the refractive index measured below the gap by 3% on average."}, "notes": ["In a magnet one shift for all transitions is crude, and those within an ion's own shell, which colour many such crystals, are missing.", "The onsets share the error of HSE06's gap. In our tests on 44 magnetic insulators of 3d metals, HSE06 missed the measured gap, mostly an edge of absorption, by 0.7 eV on average, and was usually too wide.", "The remaining notes are on the crystal's structure and ground state.", "In our tests on oxides, the gap in r²SCAN with a U missed measured ones by 0.5 eV on average, and was about as often too wide as too narrow.", "r²SCAN+U can choose the wrong magnetic order, or give one to a crystal that really has none."], "values": {"refractive_index_at_long_wavelengths": 1.86, "electronic_permittivity": 3.46, "refractive_index_at_589_nm": 1.94, "birefringence_at_long_wavelengths": 0.006, "birefringence_at_589_nm": 0.004, "abbe_number": 11, "onset_of_direct_absorption_at_1_per_μm_eV": 3.12, "onset_above_band_gap_eV": 0.05, "onset_of_direct_absorption_at_10_per_μm_eV": 3.22, "direct_absorption_at_589_nm_per_μm": 0, "efficiency_of_an_ideal_solar_cell_0.5_μm_thick_by_direct_absorption_percent": 3.4}, "structure": {"cell": {"a": 8.543, "c": 20.397}, "sites": [["Zn", "6a", 0, 0, -0.0002], ["Co", "6a", 0, 0, 0.1409], ["Ti", "6a", 0, 0, 0.3528], ["P", "18b", 0.0388, 0.3717, 0.412], ["O", "18b", 0.0035, 0.191, 0.8067], ["O", "18b", 0.0193, 0.1824, 0.4213], ["O", "18b", 0.1414, 0.4642, 0.3505], ["O", "18b", 0.1669, 0.4833, 0.7392]], "relaxed_in": "r²SCAN+U (U = 2.3 eV on Co and 1.4 eV on Ti)", "starting_structure": "a calculated one from the Alexandria database"}, "ground_state": {"method": "r²SCAN+U", "program": "dft", "energy_above_hull_meV_per_atom": 35, "magnetic_order": "antiferromagnetic", "kind_of_order_is_decided_in_this_method": false}, "notes_on_the_results": {"notes": ["Every transition is moved up by 1.36 eV, which makes the least direct gap 3.07 eV, as in HSE06. That is also its band gap.", "The transition across r²SCAN+U's least direct gap, at Γ, is weak: its Kane energy 2|p|²/m is 0.02 eV, as a mean over polarisations (0.04 across c and 0.00 along c). That is summed over the 2 transitions within about 0.03 eV of the lowest. No transition at that point up to 3.0 eV higher has a mean Kane energy of 1 eV.", "The polarisations' onsets lie close together: their spread, from where one reaches 1 per μm to where all do, is 0.07 eV.", "Up to 10 eV, the mean ε₂, smoothed by 0.1 eV, has peaks of 2.4 at 3.3 eV, 3.4 at 5.3 eV, 2.0 at 6.4 eV and 2.2 at 8.5 eV.", "Sunlight (AM1.5G) offers 1.5 mA/cm² above the band gap of 3.07 eV, of which a film 500 nm thick on a mirror, with no reflection at its front, absorbs 1.3. With only the radiative loss of a perfect absorber with that gap, a film's efficiency would be 3.4%."]}, "run_times": {"this_property": ["HSE06 single point with band energies (36 atoms, 16 k-points, bands at 2 k-points, spin-polarised): 1.7 min on 16 vCPUs (AMD EPYC).", "r²SCAN+U single point with independent-particle optics (36 atoms, 98 k-points, 246 bands, k·p interpolation between the k-points, spin-polarised): 2.3 min on 16 vCPUs (AMD EPYC).", "r²SCAN+U single point with independent-particle optics (36 atoms, 98 k-points, 1 k-point for the optics, 69 empty bands, spin-polarised): 87 s on 16 vCPUs (AMD EPYC).", "Together these used 87 vCPU-minutes."]}}